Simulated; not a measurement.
{"formula": "CsPH2Cl8", "space_group": "P-1", "property": "Bader charges", "method": {"name": "r²SCAN+rVV10, with Bader's analysis of the density", "program": "our DFT code", "known_error": "In our tests on over 100 crystals, our DFT code's and VASP's mean charges of an element differed by 0.01 e in the median, and by about 0.3 e at most, in perchlorates, where our DFT code's match a calculation with all the electrons."}, "notes": ["Sites are numbered by element in the order of the structure's list, and are given only where an element's atoms differ by 0.05 e or more.", "A Bader charge is not an oxidation state: in a salt it's usually smaller, and in an alloy it also counts how the atoms share the space.", "Our own script averages the atoms' charges, and gives any maximum of the density on a bond between two like atoms of a non-metal or metalloid to those atoms.", "The remaining notes are on the crystal's structure and ground state.", "The gap of a halide in r²SCAN+rVV10 is typically 25 to 35% too narrow, by our tests."], "structure": {"cell": {"a": 6.237, "b": 6.255, "c": 7.664, "alpha": 76.68, "beta": 84.61, "gamma": 83.45}, "sites": [["Cs", "1a", 0, 0, 0], ["P", "1g", 0, 0.5, 0.5], ["H", "2i", 0.3917, 0.2204, 0.2771], ["Cl", "2i", 0.0916, 0.5437, 0.7538], ["Cl", "2i", 0.197, 0.1837, 0.5397], ["Cl", "2i", 0.2745, 0.6632, 0.3667], ["Cl", "2i", 0.4612, 0.2132, 0.1127]], "relaxed_in": "r²SCAN+rVV10", "starting_structure": "a calculated one from the Alexandria database"}, "values": {"mean_charges_e": {"Cs": 0.88, "P": 2.1, "H": 0.37, "Cl": -0.47}, "charges_of_unlike_sites_e": {"Cl1": -0.5, "Cl2": -0.49, "Cl3": -0.48, "Cl4": -0.39}, "mean_basin_volumes_Å3": {"Cs": 35.6, "P": 7.0, "H": 3.8, "Cl": 29.7}}, "ground_state": {"method": "r²SCAN+rVV10", "program": "our DFT code", "energy_above_hull_meV_per_atom": 24, "magnetic_order": "none"}, "run_times": {"this_property": ["Our DFT code, r²SCAN+rVV10 single point with Bader charges (12 atoms, 144 k-points): 15 s on 16 vCPUs (Intel Xeon)."]}}